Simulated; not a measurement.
{"reaction": "GeCl(OH)3 → Ge(OH)3 + Cl", "what": "Loss of Cl from chlorotrihydroxygermane as a radical, in the gas", "ligands": {"OH": "hydroxo"}, "about": "Each species is calculated as one uncharged molecule in vacuum, in its lowest form found, whatever its form in a real solid, liquid or vapour. Molecules are chosen to fill series, and some have never been made.", "series": ["Loss of Cl from MCl(OH)3 as a radical, in the gas", "Loss of X from Ge(OH)3X as a radical, in the gas", "Loss of Cl from GeClZ3 as a radical, in the gas", "Loss of Cl from GeClₙ(OH)₄₋ₙ as a radical, in the gas"], "method": {"program": "The DFT code, in Gaussian basis sets, with all electrons and scalar relativity (X2C).", "structures": "Shapes, conformers and spins were searched with the learned potential OrbMol-v2. The lowest few of each spin were then relaxed in PBE0-D3(BJ), which also gave the harmonic vibrations. That used x2c-TZVPPall on C and H, and the energies' basis on other atoms.", "energies": "Single points on those structures, each with a search for lower electronic states, in x2c-TZVPPall (quadruple zeta from K on) with added diffuse functions, and with no counterpoise correction. Open shells are unrestricted, and so is a singlet where that lowers it. Each species has the spin that is lowest in ωB97M-V, which is the main method. ωB97M(2) is a double hybrid.", "CCSD(T)": "On restricted Hartree–Fock orbitals, in x2c-TZVPPall, plus MP2's change on going to x2c-QZVPPall with added diffuse functions. Hf to Hg instead have cc-pwCVTZ-PP and cc-pwCVQZ-PP, with core potentials. The valence is correlated, with any shells just under it, and the rest is frozen. It isn't extrapolated to a complete basis.", "thermal_terms": "An ideal gas at 1 bar, of rigid rotors with PBE0-D3(BJ)'s unscaled harmonic vibrations. The entropy of modes under about 100 cm⁻¹ is damped by Grimme's formula. Only one conformer counts, so entropies and free energies of floppy molecules are rough. All the methods share these terms, and the spin–orbit shift.", "charges_and_bond_orders": "Intrinsic charges and spin populations come from the DFT code's own form of intrinsic atomic orbitals, and bond orders are Wiberg–Mayer indices in similar orbitals.", "spin_orbit_coupling": "Only degenerate radicals' first-order lowering is counted, from their PBE0 orbitals, or for a free atom from the DFT code's built-in PBE atom."}, "check_against_measurements": "On 36 measured main-group bond enthalpies (nearly all to H, halogens or alkyls, and none of them to Ga or In), ωB97M-V is off by a mean of 10 kJ/mol (3.1%), and passes the marks that were set beforehand. Its changes between like molecules are 18% off, and 40 of the 40 clear ones have the right sign. The other methods' mean errors are PBE0-D3(BJ) 4.7% on 39, r²SCAN-D4 5.4% on 39, ωB97M(2) 3.3%, CCSD(T) 3.3% on 38. Cases that the two ωB97M functionals were probably fitted to don't count for those.", "check_of_the_search": "Of 139 random reactions that were searched again, with 2.5 times the effort and other random starts, 0 of 263 species and 2 of 32 saddles came out over 4 kJ/mol lower. The largest fall in a barrier was 41 kJ/mol (13%). The reaction enthalpies moved by a mean of 0.1 kJ/mol (0.04%). That leaves out 1 whose repeat hadn't ended.", "products_less_reactants": {"enthalpy_at_298_K_kJ_per_mol": {"ωB97M-V": 400.1, "PBE0-D3(BJ)": 396.9, "r²SCAN-D4": 393.4, "ωB97M(2)": 404.6, "CCSD(T)": 405.2}, "agreement": "The 5 values agree on its sign. They span 12 kJ/mol, or 3% of ωB97M-V's.", "its_parts_kJ_per_mol": {"ωB97M-V electronic energy": 408.2, "spin–orbit shift": -3.7, "PBE0-D3(BJ) zero-point energy": -7.1, "heating to 298 K": 2.6}, "PBE0-D3(BJ)_entropy_at_298_K_J_per_mol_K": 138, "ωB97M-V_Gibbs_energy_at_1_bar_kJ_per_mol": {"298 K": 359, "500 K": 330, "700 K": 301}, "D3(BJ)_dispersion's_part_of_PBE0's_value_kJ_per_mol": 5.6}, "the_broken_bond_in_PBE0-D3(BJ)": {"ligand": "Cl", "distances_Å": {"Ge–Cl": 2.144}, "bond_order": 0.83, "relaxed_force_constant_N_per_m": 245, "ligand's_intrinsic_charge_e": -0.34, "ligand's_Bader_charge_e": -0.57, "electronic_energy_to_part_the_unrelaxed_fragments_kJ_per_mol": 412, "their_relaxation_afterwards_kJ_per_mol": {"the rest": -8, "the ligand": 0}}, "ceilings_on_the_rate": {"method": "A rough ceiling, as no path was searched: the equilibrium constant, times the rate at which the two products would rejoin if every collision of hard spheres 5 Å across did so, and at most kT/h. A barrier to rejoining, a change of spin or the need to line up makes the real rate lower, perhaps by powers of ten. It's the forward rate alone, in the high-pressure limit, so a small molecule at a reactor's pressure can be far slower, and a surface far faster. The rates aren't checked against measurements, and an error of 10 kJ/mol changes one 8-fold at 300 °C. The methods share their entropies, whose error can be tenfold too, and isn't in the spread.", "200 °C": {"log10_of_the_rate_per_s": {"ωB97M-V": -27.0, "PBE0-D3(BJ)": -26.7, "r²SCAN-D4": -26.3, "ωB97M(2)": -27.5, "CCSD(T)": -27.6}, "spread_across_methods_in_powers_of_ten": 1.3, "in_ωB97M-V": {"set_by": "the products' parting", "ΔH_kJ_per_mol": 400, "log10_of_the_prefactor_of_exp(−ΔH/RT)_per_s": 17.2}}, "300 °C": {"log10_of_the_rate_per_s": {"ωB97M-V": -19.3, "PBE0-D3(BJ)": -19.0, "r²SCAN-D4": -18.7, "ωB97M(2)": -19.7, "CCSD(T)": -19.8}, "spread_across_methods_in_powers_of_ten": 1.1, "in_ωB97M-V": {"set_by": "the products' parting", "ΔH_kJ_per_mol": 401, "log10_of_the_prefactor_of_exp(−ΔH/RT)_per_s": 17.2}}, "400 °C": {"log10_of_the_rate_per_s": {"ωB97M-V": -13.9, "PBE0-D3(BJ)": -13.6, "r²SCAN-D4": -13.4, "ωB97M(2)": -14.2, "CCSD(T)": -14.3}, "spread_across_methods_in_powers_of_ten": 0.9, "in_ωB97M-V": {"set_by": "the products' parting", "ΔH_kJ_per_mol": 401, "log10_of_the_prefactor_of_exp(−ΔH/RT)_per_s": 17.2}}}, "species": [{"species": "GeCl(OH)3", "name": "chlorotrihydroxygermane", "formula": "H3ClGeO3", "spin": "singlet", "starts_relaxed": {"by the learned potential": 32, "by DFT, until clearly higher": 5}, "in_PBE0-D3(BJ)": {"bonds_to_the_centre": [{"ligand": "Cl", "count": 1, "distances_Å": {"Ge–Cl": 2.144}, "bond_order": 0.83, "relaxed_force_constant_N_per_m": 245, "ligand's_intrinsic_charge_e": -0.34}, {"ligand": "OH", "count": 3, "distances_Å": {"Ge–O": 1.742}, "bond_order": 0.82, "relaxed_force_constant_N_per_m": 433, "ligand's_intrinsic_charge_e": -0.4}], "angles_degrees": {"Cl–Ge–O": [110], "O–Ge–O": [109]}, "centre's_charge_e": {"intrinsic": 1.55, "Bader": 2.39}, "dipole_moment_D": 1.04, "highest_filled_level_eV": -9.38, "orbital_gap_eV": 8.26, "zero_point_energy_kJ_per_mol": 111.8, "entropy_at_298_K_J_per_mol_K": 369, "strongest_harmonic_infrared_bands_[cm⁻¹,km/mol]": [[214, 100], [417, 83], [763, 250], [943, 287], [3899, 275]], "atoms_Å": "Ge 0.000 0.000 0.000; Cl 2.044 0.324 -0.561; O -0.067 -0.980 1.438; H 0.512 -0.664 2.134; O -0.783 1.523 0.316; H -0.737 2.129 -0.426; O -0.852 -0.811 -1.284; H -0.414 -1.613 -1.577"}}, {"species": "Ge(OH)3", "name": "trihydroxogermanium", "formula": "H3GeO3", "spin": "doublet", "⟨S²⟩_in_ωB97M-V": 0.754, "starts_relaxed": {"by the learned potential": 32, "by DFT, until clearly higher": 5}, "in_PBE0-D3(BJ)": {"bonds_to_the_centre": [{"ligand": "OH", "count": 3, "distances_Å": {"Ge–O": 1.774}, "bond_order": 0.86, "relaxed_force_constant_N_per_m": 356, "ligand's_intrinsic_charge_e": -0.41}], "angles_degrees": {"O–Ge–O": [106, 107]}, "centre's_charge_e": {"intrinsic": 1.23, "Bader": 1.81}, "centre's_intrinsic_spin_population": 0.6, "dipole_moment_D": 1.75, "highest_filled_level_eV": -6.62, "orbital_gap_eV": 3.34, "zero_point_energy_kJ_per_mol": 104.8, "entropy_at_298_K_J_per_mol_K": 341, "strongest_harmonic_infrared_bands_[cm⁻¹,km/mol]": [[103, 74], [165, 206], [689, 267], [896, 196], [3886, 263]], "atoms_Å": "Ge 0.000 0.000 0.000; O 0.517 -0.869 1.458; H -0.095 -0.758 2.190; O 1.393 0.018 -1.099; H 1.736 -0.862 -1.277; O -0.280 1.682 0.490; H -0.374 2.276 -0.258"}}, {"species": "Cl", "name": "chlorine atom", "formula": "Cl", "smiles": "[Cl]", "spin": "doublet", "⟨S²⟩_in_ωB97M-V": 0.752}], "run_times": ["search over shapes, conformers and spins, with the learned potential OrbMol-v2, 2 runs (7 to 8 atoms): 44 to 54 s each on 4 vCPUs (AMD EPYC).", "PBE0-D3(BJ) relaxations and vibrations, in the DFT code, 3 runs (1 to 8 atoms): 5 to 549 s each on 4 vCPUs (AMD EPYC, Intel Xeon).", "single points in four functionals, with PBE0's charges and bond orders, in the DFT code, 3 runs (1 to 8 atoms): 7 to 65 s each on 4 vCPUs (AMD EPYC, Intel Xeon).", "CCSD(T) in a triple-zeta basis, and MP2 in a quadruple-zeta one, in the DFT code, 2 runs (7 to 8 atoms): 52 to 78 s each on 8 vCPUs (AMD EPYC, Intel Xeon).", "CCSD(T) in a triple-zeta basis, and MP2 in a quadruple-zeta one, in the DFT code (1 atoms): 4 s on 4 vCPUs (AMD EPYC).", "PBE0-D3(BJ) single points of the two unrelaxed fragments, in the DFT code (7 atoms): 6 s on 4 vCPUs (AMD EPYC)."]}